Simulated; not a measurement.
{"film": "Al3Sc", "face": "Al₃Sc(111)", "precursor": "ScCp2Cl", "co_reactants": ["Al(N(CH3)2)3", "H2"], "abbreviations": {"CpH": "cyclopentadiene, C5H6", "Cp": "cyclopentadienyl, C5H5"}, "about": "A calculated cycle of thermal atomic layer deposition (ALD), in growth on one face of the film itself, so it says nothing of nucleation on another material. Its values are calculated, and use a measurement only where they say so. The precursor and the process may never have been tried, and volatility wasn't calculated. * marks an adsorbed species, (g) a gas and (s) a solid. Formulas show which atoms are joined, and no multiple bonds.", "caveat": "In rev-vdW-DF2's tests of this slab with Cl, CO and an adatom, a finer k-mesh than the energies' moved an energy of adsorption by up to 0.03 eV (2.3%), a wider cell (where the site was the same) by 0.04 eV (2.8%), and more held layers by 0.11 eV (7.6%), where the percentages are of those energies' mean size.", "series": ["Thermal ALD on Al₃Sc(111) with Al(N(CH3)2)3 and then H2, in which the metal's precursor changes", "Thermal ALD on Al₃Sc(111) from ScCp2Cl, in which the co-reactant changes", "Thermal ALD from ScCp2Cl and Al(N(CH3)2)3 and then H2, in which the film or its face changes"], "conditions": "ScCp2Cl at 10 Pa for 2 s, then Al(N(CH3)2)3 at 100 Pa for 10 s, then H2 at 100 Pa for 10 s, each followed by 5 s in vacuum. Single ScCp2Cl units are in equilibrium with larger molecules, which are taken to land as such units with no barrier. Single Al(N(CH3)2)3 units are in equilibrium with larger molecules, which are taken to land as such units with no barrier.", "method": {"slab": "The slab was cut from the crystal at rev-vdW-DF2's lattice (a = 4.094 Å), and is 7.3 Å thick, with its lowest 50% of atoms held and Al and Sc outermost. In rev-vdW-DF2 it had the lowest surface energy of 9 endings of 5 low-index faces that aren't polar, each in its smallest cell, at chemical potentials midway between those of the film's equilibria with its two neighbouring solids.", "dft": "Plane-wave PAW DFT in our DFT code. Each adsorbed fragment and each step was calculated alone on a slab about 11 to 14 Å wide. Learned potentials proposed poses and paths, and rev-vdW-DF2 gave the structures and the adsorbates' harmonic vibrations. r²SCAN+rVV10, optB88-vdW and RPBE are single points on those. optB88-vdW is close kin to rev-vdW-DF2, so their agreement shows little. RPBE has no dispersion, and can leave a molecule unbound on those structures, which acts as a false barrier to its landing, so its kinetics means little for bulky precursors.", "network": "The steps were listed by rule: the loss of each ligand, the scissions of small fragments, chosen transfers of H and of ligands, and the ways to volatile products. A step outside that list may be faster. A metal complex or silane that any of our cycles doses is taken only in the pose in which it lands, even where a step makes it on the face. Some have a form that is lower by 0.2 to about 2 eV, so such a step can be far too slow. A larger ligand breaks down only by the one or two routes that a rough search with the learned potential PET-MAD found easiest, and takes H in one order. That choice matters: for one Ru precursor, adding other cycles' carbon fragments cut the growth 7 to 600 times, and the precursor's own deposition thousands of times. The co-reactant by itself runs on all this cycle's steps, which depend on the precursor's ligands, so its own deposit, and whether growth counts as self-limited, can differ greatly between cycles on one face.", "rates": "Harmonic transition-state theory, on the adsorbates' own modes less a saddle's lowest, with those under 50 cm⁻¹ raised to that, and ideal gases with their full entropy. There's no tunnelling, and equivalent paths count once. Diffusion and a molecule's landing in its adsorbed state are assumed to have no barrier. An atom joins or leaves a solid, with no barrier, as a bare adatom. On a flat face a lone one usually lies well above the solid, so the last ligand may leave more easily at a real step or island. A metal atom can also do so with one of the face's O, as at a kink, and in a further run with one halogen. Either can give etching, which may or may not be real. Where DFT's layers of a compound film's own elements, or of Al or Zn, gather into islands, atoms also pass straight between those and the solids, which can speed etching as well as growth, though a step's values are a lone adatom's. Other atoms first have to leave theirs.", "simulation": "Our own mean-field rate equations, with 15 sites a nm² and nothing fitted to measurements, ran from the clean face for up to 100 cycles. Residues can go on building up for thousands, so even a growth that isn't marked as still changing may later fall, or stop. By-products never return, one with a metal, Si or B but no C or H leaves no faster than its vapour pressure in that functional allows (where it isn't also a reactant, and the calculated solids and 100 Pa of O2 can make it up; RPBE's is often many powers of ten above the others', and can give false etching), and the face keeps its structure. In a cycle, residues stay on top and block the face, and a solid that their chemical potentials favour is only noted. The precursor was also run by itself, on the steps that all its cycles on this face share, and once more with its metal's carbides, nitrides, oxides and phosphides free to grow and one atomic layer of the film within reach. Any carbon of its own can also become graphite, with no barrier, in a third such run, and in no other. In those three its own O, and its N except on a nitride, are crowded as its other fragments are. No other solid has a surface of its own, so the model can miss the growth of an oxide that ends a real window. The cycles ended sooner only where they repeated exactly, or were very slow to integrate. Any others are marked as still changing if their deposit varied by over 5% plus 0.005 atoms a nm² in the last 30, unless they swing. A swing's mean can depend on the time steps. The metal and each calculated compound of the film's two elements can grow, with no barrier to nucleation or to mixing, though a bare metal atom reaches a compound only through its pure solid, and one atomic layer of the earlier film can react in each cycle, or in the whole of a reactant's run by itself. Many windows rest on that depth. Bare foreign adatoms that are under 1e-20 a site name no solid, unless the face also holds islands of them, or bare carbon chains.", "crowding": "A fragment's binding weakens as in DFT's layers of it, or of one with the same two or more atoms other than H, and steeply beyond the densest, which a small cell can make too sharp for a large ligand. Any other, and NH3, is raised by the layer's spreading pressure times its van der Waals footprint, and if it's volatile by at most its binding. Any attraction in DFT's layers is left out, unless single atoms gather into islands. A gas with a calculated vapour pressure counts as volatile above 1e-4 Pa, a sharp switch that can itself start or stop the growth. Only this cycle's own layers lend their curves, so another cycle on this face may crowd the same fragment differently. A molecule that may lie on top of the layer takes almost no room, so one that evaporates slowly can pile up past a layer. A metal complex's saddle is raised as its reactants are, and any other by the mean of its two sides. There are no hydrogen bonds between unlike species, so NH3 and H2O are hindered too much. In 5678 of our rev-vdW-DF2 calculations of a fragment or a saddle in a layer of another, made after this rule was chosen, the mean rise was 0.52 eV, and 0.80 eV by this rule, whose mean error was 0.50 eV (77% of the rises' mean size). 40% of those layers were of O, CO, Cl or F, and 75% on pure metals. A full layer can jam, since a step's products need their whole size in it, which can give a false lack of growth. Growth can be very sensitive to those sizes: making one residue 7% smaller cut one cycle's a hundredfold, and giving fragments that differ only in H their own sizes, in place of one, moved some onsets by over 200 K, in several functionals alike. The model also assumes that H crowds only H, that bare metal atoms crowd only each other, that a co-reactant's own O, N, halogen, Si, B, Al or Zn species crowd only each other (but for O beside a halide or oxide precursor), and that all the rest crowd each other. In DFT's layers those groups do crowd each other. The assumption stands in for a real layer's defects and for reactions on top of it, so the groups' amounts can add up to more than a real face holds. One further run has a single group. Where a layer was calculated in two cells, and its lone fragment binds more strongly in the wider one than in the narrower, that gain is left out, as is any smaller repulsion."}, "checks_against_measurements": ["This model missed our pass mark against published processes (70% of each outcome right, and temperatures within 50 K, better than guessing their median and 75% in order). So did an earlier version, whose cases guided its changes. It ran at its own doses, on flat faces, and is fitted to no case, but wasn't built blind to any. Growth counted, self-limited or not, at any temperature that the paper tried, unless one foreign solid stayed favoured. The figures are rev-vdW-DF2's. Its new cases are too few for a pass. Of 6 processes that grew the metal, it grew it in 3, but all of those are just old cases with one more dose. In 6 that grew an oxide or a nitride, it grew no metal, but nothing else either. For 7 precursors, its temperatures of decomposition were a mean 219 K from the published ones (42% of the absolute temperature; +162 K with its sign), or 120 K (23%; +40 K) if their carbon can become graphite, against 85 K for guessing their median. Many of the published ones are only upper bounds, and one is disputed. On the old cases, which are no test of the changes, it grew the metal in 19 of the 24 that did (RPBE in 4, and rev-vdW-DF2 in 2 if every adsorbate crowds every other), and wrongly in 3 of the 11 that didn't. It was off by 78 K (16%; +58 K) in 18 lowest reported temperatures of growth, against 47 K for guessing, and by 267 K (50%; +255 K) in 8 of decomposition, or 126 K (24%; +37 K) with graphite, against 86 K. Temperatures outside 50 to 650 °C count as those ends, and without graphite 9 of the 15 precursors didn't decompose below 650 °C. Most of the processes that grew the metal burn the ligands of Ru, Rh or Ir, and none confirms the model's growth from a chloride, or of a silicide or an aluminide.", "Against the tabulated enthalpies of 26 whole reactions of 12 precursors (halides, carbonyls and RuO₄), for each molecule of precursor, the mean absolute error was 1.57 eV (47% of the mean size) in rev-vdW-DF2, 1.59 (47%) in r²SCAN+rVV10, 1.94 (57%) in optB88-vdW and 1.76 (52%) in RPBE. Every one was too far uphill in every method, so the methods' spread doesn't show this error. VASP repeated three of them in all but RPBE, and was a further 0.05 to 0.36 eV uphill (2% to 13% of the error). In rev-vdW-DF2, 93 differences between them of over 0.3 eV (5.1 on average) were 15% off, and 95% had the right sign. So rev-vdW-DF2 missed our pass mark (0.5 eV and 15%). For 3 that burn two precursors' ligands, the mean absolute error was 5.53 eV (8.9% of the mean size) in rev-vdW-DF2, 4.46 (7.1%) in r²SCAN+rVV10, 5.67 (9.1%) in optB88-vdW and 4.88 (7.8%) in RPBE. So rev-vdW-DF2 missed our pass mark (the same).", "Against 15 barriers of small molecules on Ru, Rh, Ir and NiAl, derived from measurements (three are those of functionals that match molecular beams, one of them RPBE), the mean absolute error was 0.41 eV (46% of the mean size) in rev-vdW-DF2, 0.50 (55%) in r²SCAN+rVV10, 0.35 (39%) in optB88-vdW and 0.16 (18%) in RPBE. On average rev-vdW-DF2 put the 7 from the gas 0.56 eV (77%) too low, the 5 splittings on the surface 0.29 eV (31%) too low and the 3 recombinations 0.28 eV (22%) too high. In rev-vdW-DF2, 29 differences between them of over 0.2 eV (0.87 on average) were 58% off, and 86% had the right sign. So rev-vdW-DF2 missed our pass mark (0.2 eV and 25%, with differences under 50% off and 85% right in sign). RPBE met it. Trends between faces are barely tested. No measured case had a halogen, a precursor or a large ligand, or was on Mo or a silicide.", "Against 9 binding energies of H, O and small molecules on Ru, Rh and Ir, derived from measurements, the mean absolute error was 0.33 eV (29% of the mean size) in rev-vdW-DF2, 0.49 (43%) in r²SCAN+rVV10, 0.33 (29%) in optB88-vdW and 0.29 (25%) in RPBE. In rev-vdW-DF2, all of them were too strong. RPBE's error is mostly that of NH₃ and two alkanes, which it binds too weakly or not at all. In rev-vdW-DF2, 7 differences between them of over 0.2 eV (0.61 on average) were 25% off, and 100% had the right sign. So rev-vdW-DF2 missed our pass mark (0.2 eV and 25%, with differences under 50% off and 85% right in sign). Trends between faces are barely tested. No measured case had a halogen, a precursor or a large ligand, or was on Mo or a compound."], "this_network": {"fragments": 103, "steps": {"with a saddle": 151, "with no saddle on their lowest proposed path": 3, "with an estimated top": 3, "dropped, since a fragment of theirs falls apart by itself": 1}, "layers": 18}, "how_steps_are_given": "Each functional's list is the reaction energy and the barrier (electronic, in eV), and log10 of the rate constant per second at 200, 300 and 400 °C. All are for the bare face, and count from reactants that lie apart, so crowding changes them. A rate is the constant times each reactant's coverage, and a landing's is for one site at its dose's pressure. The bonds and the prefactor are rev-vdW-DF2's, and the prefactor goes with the electronic barrier at 300 °C. The lists of fastest steps rank only scissions, chosen transfers and desorption, and not additions or most other reverse steps, which may be faster.", "cycle": {"simulation": "rev-vdW-DF2's at 400 °C", "outcome": "self-limited growth, with solid ScN favoured", "its last cycle's balance for each Sc atom, to two figures, without traces but with side reactions, which an endless supply of gas can make huge": "1.2 ScCp2Cl(g) + 29 [Al(N(CH3)2)3]2(g) + 9.2 Al(N(CH3)2)3(g) → 0.99 Al3Sc(s) + 62 AlH(N(CH3)2)2(g) + 0.74 AlCp(g) + 0.23 ScCl3(g) + 0.54 AlCl(g) + 0.68 CpH(g) + 0.1 HN(CH3)2(g) + 75 CH3NCH2(g) + 1.8 C2H4(g) + 1.1 C2H2(g) + 0.17 HCN(g) + 4.7 H2(g)", "route": "One closed route along that cycle's net flows, for one unit of Al3Sc. Others run beside it, so its net reaction needn't be the balance. On balance this route takes up no H2.", "net": {"reaction": "ScCp2Cl(g) + 2 [Al(N(CH3)2)3]2(g) → Al3Sc(s) + AlCl(g) + 12 CH3NCH2(g) + 5 C2H2(g) + 6 H2(g)", "electronic energy, and free energy at 200, 300 and 400 °C with each gas at 1 bar, in eV": {"rev-vdW-DF2": [34.52, 15.82, 12.5, 9.17], "r²SCAN+rVV10": [37.72, 19.02, 15.7, 12.37], "optB88-vdW": [35.07, 16.37, 13.05, 9.71], "RPBE": [27.82, 9.11, 5.8, 2.46]}, "agreement": "The functionals agree on the sign at 300 °C, where they differ by up to 9.90 eV, or 84% of its mean size.", "by_other_methods": {"about": "Enthalpy at 298 K, partly from measurement. The gases and the solid's free atoms are in each method, in Gaussians, with rev-vdW-DF2's vibrations. The atoms condense by their elements' measured enthalpies of sublimation (CRC Handbook, 2000), and a compound forms from its elements in rev-vdW-DF2. It has no spin–orbit coupling, whose lowering of a heavy atom would put deposition further downhill. No rate or simulation uses it. Against the tabulated enthalpies of 12 reductions of gaseous halides and oxides by H₂, the mean absolute error was 0.46 eV (20% of the mean size) in ωB97M-V, 0.55 (23%) in ωB97M(2) and 0.35 (15%) in CCSD(T). So ωB97M-V missed our pass mark (0.5 eV and 15%). On the 26 reactions by which the slabs' methods were checked, the mean absolute error was 0.72 eV (21% of the mean size) in ωB97M-V, 0.85 (25%) in ωB97M(2) and 0.32 (9.4%) in CCSD(T). On the 3 that burn ligands, the mean absolute error was 1.68 eV (2.7% of the mean size) in ωB97M-V, 1.68 (2.7%) in ωB97M(2) and 0.32 (2.1%) in CCSD(T) (on the 1 that gave a value). No scored case had Rh or Ir.", "enthalpy_at_25_°C_eV": {"ωB97M-V": 33.56, "ωB97M(2)": 33.28}}}, "doses": [{"dose": "ScCp2Cl", "sum": "ScCp2Cl(g) + 4 Al* → Al3Sc(s) + AlCl(g) + 5 H2(g) + 5 C2*", "steps": [{"step": "ScCp2Cl(g) → ScCp2Cl*", "rev-vdW-DF2": [-1.4, 0.0, 2.9, 3.7, 3.7], "r²SCAN+rVV10": [-1.41, 0.0, 2.2, 3.5, 3.7], "optB88-vdW": [-1.51, 0.0, 2.3, 3.5, 3.7], "RPBE": [-0.16, 0.0, 0.2, 0.1, 0.1]}, {"step": "ScCp2Cl* → Sc(cyclo[CCHCHCHCH])CpCl* + H*", "rev-vdW-DF2": [-0.92, 0.59, 7.9, 8.7, 9.3], "r²SCAN+rVV10": [-0.94, 0.58, 8.0, 8.8, 9.3], "optB88-vdW": [-0.83, 0.68, 7.0, 7.9, 8.6], "RPBE": [-0.19, 1.12, 2.3, 4.0, 5.3], "bonds_at_the_saddle": "C–H 1.34 Å", "log10_prefactor": 13.9}, {"step": "Sc(cyclo[CCHCHCHCH])CpCl* → ScCpCl* + cyclo[CCHCHCHCH]*", "rev-vdW-DF2": [0.24, 0.66, 5.6, 6.9, 7.7], "r²SCAN+rVV10": [0.19, 0.67, 5.5, 6.8, 7.7], "optB88-vdW": [0.24, 0.65, 5.8, 7.0, 7.9], "RPBE": [-0.07, 0.49, 7.4, 8.3, 9.0], "bonds_at_the_saddle": "Sc–C 3.43 Å", "log10_prefactor": 12.7}, {"step": "ScCpCl* → Sc(Cp)* + Cl*", "rev-vdW-DF2": [0.72, 0.73, 4.9, 6.2, 7.1], "r²SCAN+rVV10": [0.74, 0.76, 4.5, 5.9, 6.9], "optB88-vdW": [0.76, 0.77, 4.4, 5.8, 6.8], "RPBE": [0.78, 0.82, 3.9, 5.4, 6.5], "bonds_at_the_saddle": "Sc–Cl 4.56 Å", "log10_prefactor": 12.6}, {"step": "Sc(Cp)* → Sc(cyclo[CCHCHCHCH])* + H*", "rev-vdW-DF2": [0.12, 1.15, 2.2, 4.0, 5.3], "r²SCAN+rVV10": [0.14, 1.26, 1.0, 3.0, 4.5], "optB88-vdW": [0.14, 1.18, 1.8, 3.7, 5.1], "RPBE": [0.51, 1.38, -0.2, 2.0, 3.6], "bonds_at_the_saddle": "C–H 1.72 Å", "log10_prefactor": 14.1}, {"step": "Sc(cyclo[CCHCHCHCH])* → Sc* + cyclo[CCHCHCHCH]*", "note": "Its top is the highest of several saddles.", "rev-vdW-DF2": [1.2, 1.77, -6.0, -2.7, -0.4], "r²SCAN+rVV10": [1.34, 2.02, -8.7, -4.9, -2.3], "optB88-vdW": [1.21, 1.75, -5.8, -2.5, -0.2], "RPBE": [1.36, 1.96, -8.1, -4.4, -1.8], "bonds_at_the_saddle": "Sc–C 3.63 Å", "log10_prefactor": 12.8}, {"step": "cyclo[CCHCHCHCH]* → cyclo[CCCHCHCH]* + H*", "times": "2", "rev-vdW-DF2": [-0.12, 1.28, 0.8, 3.0, 4.5], "r²SCAN+rVV10": [-0.16, 1.32, 0.5, 2.7, 4.2], "optB88-vdW": [-0.16, 1.3, 0.7, 2.8, 4.3], "RPBE": [0.02, 1.38, -0.2, 2.1, 3.8], "bonds_at_the_saddle": "C–H 1.64 Å", "log10_prefactor": 14.3}, {"step": "cyclo[CCCHCHCH]* → CCHCHCHC*", "times": "2", "rev-vdW-DF2": [0.82, 1.21, 1.5, 3.6, 5.2], "r²SCAN+rVV10": [0.81, 1.21, 1.5, 3.6, 5.2], "optB88-vdW": [0.7, 1.13, 2.3, 4.3, 5.8], "RPBE": [0.66, 1.07, 3.0, 4.9, 6.2], "bonds_at_the_saddle": "C–C 2.28 Å", "log10_prefactor": 14.3}, {"step": "CCHCHCHC* → CCHCHCC* + H*", "times": "2", "rev-vdW-DF2": [0.43, 1.2, 1.9, 3.8, 5.2], "r²SCAN+rVV10": [0.37, 1.2, 1.8, 3.8, 5.2], "optB88-vdW": [0.42, 1.27, 1.2, 3.3, 4.7], "RPBE": [0.5, 1.37, 0.1, 2.4, 4.0], "bonds_at_the_saddle": "C–H 1.49 Å", "log10_prefactor": 14.4}, {"step": "CCHCHCC* → CHCHC* + C2*", "times": "2", "rev-vdW-DF2": [-0.11, 0.94, 2.8, 4.4, 5.5], "r²SCAN+rVV10": [-0.17, 1.05, 1.6, 3.5, 4.8], "optB88-vdW": [-0.18, 0.87, 3.6, 5.1, 6.1], "RPBE": [0.28, 1.38, -1.9, 0.6, 2.3], "bonds_at_the_saddle": "C–C 1.93 Å", "log10_prefactor": 12.7}, {"step": "CHCHC* → CHC* + CH*", "times": "2", "rev-vdW-DF2": [0.67, 1.4, -0.3, 2.2, 4.0], "r²SCAN+rVV10": [0.4, 1.39, -0.2, 2.3, 4.0], "optB88-vdW": [0.59, 1.38, -0.1, 2.4, 4.1], "RPBE": [0.88, 1.42, -0.6, 2.0, 3.8], "bonds_at_the_saddle": "C–C 2.30 Å", "log10_prefactor": 14.5}, {"step": "Al* + Cl* → AlCl*", "rev-vdW-DF2": [0.08, 0.31, 9.5, 10.1, 10.5], "r²SCAN+rVV10": [0.01, 0.44, 8.1, 8.9, 9.5], "optB88-vdW": [0.09, 0.29, 9.7, 10.3, 10.7], "RPBE": [-0.24, 0.25, 10.1, 10.6, 10.9], "bonds_at_the_saddle": "Al–Cl 2.91 Å", "log10_prefactor": 12.8}, {"step": "AlCl* → AlCl(g)", "rev-vdW-DF2": [2.0, 2.0, -4.9, -1.3, 1.1], "r²SCAN+rVV10": [2.52, 2.52, -10.4, -5.9, -2.7], "optB88-vdW": [1.95, 1.95, -4.3, -0.8, 1.6], "RPBE": [1.8, 1.8, -2.7, 0.4, 2.7], "log10_prefactor": 16.3}, {"step": "CH* → C* + H*", "rev-vdW-DF2": [-0.41, 1.44, -0.8, 1.7, 3.4], "r²SCAN+rVV10": [-0.31, 1.56, -2.1, 0.6, 2.5], "optB88-vdW": [-0.4, 1.45, -0.9, 1.6, 3.3], "RPBE": [-0.2, 1.54, -1.9, 0.7, 2.6], "bonds_at_the_saddle": "C–H 1.66 Å", "log10_prefactor": 14.3}, {"step": "CH* + C* → CHC*", "rev-vdW-DF2": [0.34, 1.47, -2.5, 0.3, 2.2], "r²SCAN+rVV10": [0.32, 1.61, -4.0, -1.0, 1.1], "optB88-vdW": [0.41, 1.47, -2.5, 0.2, 2.2], "RPBE": [0.14, 1.37, -1.4, 1.1, 2.9], "bonds_at_the_saddle": "C–C 2.40 Å", "log10_prefactor": 13.2}, {"step": "CHC* → C2* + H*", "times": "3", "rev-vdW-DF2": [-0.21, 0.88, 5.0, 6.4, 7.5], "r²SCAN+rVV10": [-0.19, 1.01, 3.7, 5.4, 6.5], "optB88-vdW": [-0.26, 0.89, 4.9, 6.4, 7.4], "RPBE": [-0.07, 0.99, 3.9, 5.5, 6.7], "bonds_at_the_saddle": "C–H 1.58 Å", "log10_prefactor": 14.2}, {"step": "2 H* → H2*", "times": "5", "note": "Its top is the highest of several saddles.", "rev-vdW-DF2": [0.59, 1.05, 2.3, 4.3, 5.6], "r²SCAN+rVV10": [0.71, 1.14, 1.3, 3.5, 4.9], "optB88-vdW": [0.6, 1.1, 1.8, 3.8, 5.2], "RPBE": [0.52, 1.03, 2.5, 4.4, 5.8], "bonds_at_the_saddle": "H–H 1.01 Å", "log10_prefactor": 13.5}, {"step": "H2* → H2(g)", "times": "5", "rev-vdW-DF2": [0.28, 0.28, 11.8, 12.1, 12.3], "r²SCAN+rVV10": [0.3, 0.3, 11.5, 11.9, 12.2], "optB88-vdW": [0.27, 0.27, 11.9, 12.2, 12.4], "RPBE": [0.09, 0.09, 13.0, 13.1, 13.1], "log10_prefactor": 14.6}, {"step": "Sc* → Sc(s)", "reaction_energy_eV": {"rev-vdW-DF2": -0.43, "r²SCAN+rVV10": -0.4, "optB88-vdW": -0.45, "RPBE": -0.41}}, {"step": "1/3 Sc(s) + Al* → 1/3 Al3Sc(s)", "times": "3", "reaction_energy_eV": {"rev-vdW-DF2": -0.69, "r²SCAN+rVV10": -0.7, "optB88-vdW": -0.63, "RPBE": -0.69}}]}, {"dose": "Al(N(CH3)2)3", "sum": "2 [Al(N(CH3)2)3]2(g) → 4 Al* + 12 CH3NCH2(g) + 6 H2(g)", "steps": [{"step": "[Al(N(CH3)2)3]2(g) → 2 Al(N(CH3)2)3*", "times": "2", "rev-vdW-DF2": [-2.17, 0.0, 4.7, 4.6, 4.3], "r²SCAN+rVV10": [-2.15, 0.0, 4.7, 4.6, 4.5], "optB88-vdW": [-2.24, 0.0, 4.7, 4.6, 4.5], "RPBE": [0.21, 0.21, -9.1, -10.0, -10.6]}, {"step": "Al(N(CH3)2)3* → Al(N(CH3)2)2* + N(CH3)2*", "times": "4", "rev-vdW-DF2": [0.03, 0.49, 7.8, 8.6, 9.3], "r²SCAN+rVV10": [0.04, 0.51, 7.6, 8.5, 9.1], "optB88-vdW": [0.08, 0.54, 7.2, 8.2, 8.9], "RPBE": [-0.18, 0.57, 7.0, 8.0, 8.7], "bonds_at_the_saddle": "Al–N 2.68 Å", "log10_prefactor": 13.0}, {"step": "Al(N(CH3)2)2* → Al(N(CH3)2)* + N(CH3)2*", "times": "4", "rev-vdW-DF2": [0.39, 0.73, 6.3, 7.6, 8.5], "r²SCAN+rVV10": [0.32, 0.77, 5.9, 7.3, 8.2], "optB88-vdW": [0.43, 0.74, 6.2, 7.5, 8.5], "RPBE": [0.24, 0.59, 7.8, 8.8, 9.6], "bonds_at_the_saddle": "Al–N 3.09 Å", "log10_prefactor": 14.0}, {"step": "Al(N(CH3)2)* → Al* + N(CH3)2*", "times": "4", "rev-vdW-DF2": [0.0, 0.49, 7.4, 8.3, 8.9], "r²SCAN+rVV10": [0.07, 0.71, 5.1, 6.4, 7.3], "optB88-vdW": [-0.01, 0.46, 7.7, 8.5, 9.1], "RPBE": [0.49, 0.86, 3.5, 5.0, 6.1], "bonds_at_the_saddle": "Al–N 2.82 Å", "log10_prefactor": 12.6}, {"step": "N(CH3)2* → CH3NCH2* + H*", "times": "12", "rev-vdW-DF2": [-0.46, 0.77, 6.2, 7.4, 8.2], "r²SCAN+rVV10": [-0.55, 0.83, 5.5, 6.8, 7.7], "optB88-vdW": [-0.45, 0.81, 5.7, 7.0, 7.8], "RPBE": [-0.24, 0.92, 4.6, 6.0, 7.0], "bonds_at_the_saddle": "C–H 1.75 Å", "log10_prefactor": 14.1}, {"step": "CH3NCH2* → CH3NCH2(g)", "times": "12", "rev-vdW-DF2": [2.03, 2.03, -3.4, 0.2, 2.8], "r²SCAN+rVV10": [2.21, 2.21, -5.3, -1.3, 1.4], "optB88-vdW": [2.06, 2.06, -3.7, 0.0, 2.6], "RPBE": [1.06, 1.06, 6.9, 8.8, 10.0], "log10_prefactor": 18.1}, {"step": "2 H* → H2*", "times": "6", "values": "as above"}, {"step": "H2* → H2(g)", "times": "6", "values": "as above"}]}, {"dose": "H2", "sum": "5 H2(g) + 5 C2* → 5 C2H2(g)", "steps": [{"step": "H2(g) → H2*", "times": "5", "rev-vdW-DF2": [-0.28, 0.0, 5.8, 5.7, 5.7], "r²SCAN+rVV10": [-0.3, 0.0, 5.8, 5.7, 5.7], "optB88-vdW": [-0.27, 0.0, 5.8, 5.7, 5.7], "RPBE": [-0.09, 0.0, 4.9, 5.0, 5.1]}, {"step": "H2* → 2 H*", "times": "5", "note": "Its top is the highest of several saddles.", "rev-vdW-DF2": [-0.59, 0.46, 8.2, 8.9, 9.3], "r²SCAN+rVV10": [-0.71, 0.43, 8.6, 9.2, 9.6], "optB88-vdW": [-0.6, 0.5, 7.8, 8.5, 9.1], "RPBE": [-0.52, 0.52, 7.7, 8.4, 8.9], "bonds_at_the_saddle": "H–H 1.01 Å", "log10_prefactor": 12.9}, {"step": "C2* + H* → CHC*", "times": "5", "rev-vdW-DF2": [0.21, 1.09, 1.6, 3.6, 5.0], "r²SCAN+rVV10": [0.19, 1.19, 0.6, 2.8, 4.3], "optB88-vdW": [0.26, 1.14, 1.1, 3.2, 4.7], "RPBE": [0.07, 1.06, 1.9, 3.9, 5.3], "bonds_at_the_saddle": "C–H 1.58 Å", "log10_prefactor": 13.2}, {"step": "CHC* + H* → C2H2*", "times": "5", "rev-vdW-DF2": [-0.38, 1.07, 2.3, 4.2, 5.6], "r²SCAN+rVV10": [-0.25, 1.27, 0.1, 2.5, 4.1], "optB88-vdW": [-0.35, 1.12, 1.7, 3.8, 5.2], "RPBE": [-0.59, 0.94, 3.7, 5.4, 6.6], "bonds_at_the_saddle": "C–H 1.57 Å", "log10_prefactor": 13.6}, {"step": "C2H2* → C2H2(g)", "times": "5", "rev-vdW-DF2": [2.35, 2.35, -7.7, -3.4, -0.4], "r²SCAN+rVV10": [2.52, 2.52, -9.5, -4.9, -1.7], "optB88-vdW": [2.35, 2.35, -7.7, -3.5, -0.5], "RPBE": [1.71, 1.71, -0.9, 2.2, 4.3], "log10_prefactor": 17.2}]}]}, "competing_reactions": {"fastest_steps_of_each_reactant_and_ligand": {"ScCp2Cl*": [{"step": "ScCp2Cl* → ScCpCl* + (Cp)*", "note": "Its top is the highest of several saddles.", "rev-vdW-DF2": [-0.8, 0.22, 10.4, 10.7, 11.0], "r²SCAN+rVV10": [-0.8, 0.26, 10.0, 10.4, 10.7], "optB88-vdW": [-0.7, 0.25, 10.1, 10.5, 10.8], "RPBE": [-0.57, 0.65, 5.8, 7.0, 7.8], "bonds_at_the_saddle": "Sc–C 2.44 Å", "log10_prefactor": 12.7}, {"step": "ScCp2Cl* → ScCp2* + Cl*", "rev-vdW-DF2": [-0.01, 0.23, 10.2, 10.5, 10.8], "r²SCAN+rVV10": [0.01, 0.25, 9.9, 10.4, 10.7], "optB88-vdW": [0.11, 0.29, 9.5, 10.0, 10.4], "RPBE": [0.45, 0.49, 7.5, 8.3, 8.9], "bonds_at_the_saddle": "Sc–Cl 3.58 Å", "log10_prefactor": 12.6}, {"step": "ScCp2Cl* + Al* → ScCp2* + AlCl*", "rev-vdW-DF2": [0.07, 0.42, 8.6, 9.3, 9.9], "r²SCAN+rVV10": [0.02, 0.53, 7.5, 8.4, 9.1], "optB88-vdW": [0.2, 0.47, 8.1, 8.9, 9.5], "RPBE": [0.21, 0.71, 5.6, 6.8, 7.7], "bonds_at_the_saddle": "Sc–Cl 4.34 Å, Cl–Al 2.79 Å", "log10_prefactor": 13.0}, {"step": "ScCp2Cl* → ScCp2Cl(g)", "rev-vdW-DF2": [1.4, 1.4, 3.4, 5.9, 7.5], "r²SCAN+rVV10": [1.41, 1.41, 3.3, 5.8, 7.4], "optB88-vdW": [1.51, 1.51, 2.2, 4.9, 6.7], "RPBE": [0.16, 0.16, 13.0, 13.1, 13.1], "log10_prefactor": 18.2}], "Al(N(CH3)2)3*": [{"step": "Al(N(CH3)2)3* → Al(N(CH3)2)2* + N(CH3)2*", "values": "as above"}, {"step": "Al(N(CH3)2)3* → Al(N(CH3)2)3(g)", "rev-vdW-DF2": [2.03, 2.03, -2.4, 1.2, 3.8], "r²SCAN+rVV10": [2.13, 2.13, -3.4, 0.4, 3.0], "optB88-vdW": [2.14, 2.14, -3.5, 0.3, 3.0], "RPBE": [0.32, 0.32, 13.0, 13.1, 13.1], "log10_prefactor": 19.1}, {"step": "ScCp2Cl* + Al(N(CH3)2)3* → Al(N(CH3)2)3Cl* + ScCp2*", "rev-vdW-DF2": [-0.01, 1.24, -2.0, 0.3, 1.8], "r²SCAN+rVV10": [-0.01, 1.32, -2.9, -0.5, 1.2], "optB88-vdW": [0.04, 1.3, -2.7, -0.3, 1.4], "RPBE": [0.75, 1.95, -9.6, -6.0, -3.5], "bonds_at_the_saddle": "Sc–Cl 4.05 Å, Al–Cl 2.70 Å", "log10_prefactor": 11.2}], "H2*": [{"step": "H2* → H2(g)", "values": "as above"}, {"step": "H2* → 2 H*", "values": "as above"}, {"step": "H2* + Cl* → HCl* + H*", "rev-vdW-DF2": [1.23, 1.35, -1.0, 1.3, 2.9], "r²SCAN+rVV10": [1.2, 1.35, -1.0, 1.3, 2.9], "optB88-vdW": [1.27, 1.4, -1.5, 0.9, 2.5], "RPBE": [1.09, 1.26, 0.0, 2.1, 3.6], "bonds_at_the_saddle": "H–H 1.11 Å, H–Cl 1.50 Å", "log10_prefactor": 13.2}], "(Cp)*": [{"step": "(Cp)* → cyclo[CCHCHCHCH]* + H*", "rev-vdW-DF2": [0.12, 1.62, -2.6, 0.1, 2.0], "r²SCAN+rVV10": [0.05, 1.63, -2.7, 0.0, 1.9], "optB88-vdW": [0.1, 1.68, -3.2, -0.4, 1.6], "RPBE": [0.31, 1.75, -4.0, -1.0, 1.0], "bonds_at_the_saddle": "C–H 1.67 Å", "log10_prefactor": 14.3}], "N(CH3)2*": [{"step": "N(CH3)2* → CH3NCH2* + H*", "values": "as above"}]}, "the_precursor_alone": {"about": "One dose and purge of the precursor on the clean face at 400 °C, in rev-vdW-DF2's simulation.", "gases_given_off_less_taken_up_per_nm2": {"H2(g)": 6.0, "ScCp2Cl(g)": -1.6, "ScCl3(g)": 0.52, "C2H2(g)": 0.12, "CpH(g)": 0.014}, "left_on_each_nm2": {"C2*": 5.2, "Sc(cyclo[CCHCHCHCH])*": 0.5, "cyclo[CCCHCHCH]*": 0.33, "C*": 0.23, "Al*": 0.13}, "one_of_its_routes": "ScCp2Cl(g) → 2/3 Sc(cyclo[CCHCHCHCH])* + 1/3 ScCl3(g) + 4/3 cyclo[CCCHCHCH]* + 5/3 H2(g)", "steps": [{"step": "ScCp2Cl(g) → ScCp2Cl*", "values": "as above"}, {"step": "ScCp2Cl* → Sc(cyclo[CCHCHCHCH])CpCl* + H*", "times": "4/3", "values": "as above"}, {"step": "Sc(cyclo[CCHCHCHCH])CpCl* → ScCpCl* + cyclo[CCHCHCHCH]*", "times": "4/3", "values": "as above"}, {"step": "ScCpCl* → Sc(Cp)* + Cl*", "times": "2/3", "values": "as above"}, {"step": "ScCpCl* → ScCl* + (Cp)*", "times": "1/3", "note": "Its top is the highest of several saddles.", "rev-vdW-DF2": [0.93, 1.63, -4.6, -1.6, 0.5], "r²SCAN+rVV10": [1.09, 1.92, -7.7, -4.1, -1.6], "optB88-vdW": [0.99, 1.67, -5.0, -1.9, 0.3], "RPBE": [1.27, 1.96, -8.1, -4.4, -1.9], "bonds_at_the_saddle": "Sc–C 4.20 Å", "log10_prefactor": 12.8}, {"step": "ScCpCl* + (Cp)* → ScCp2Cl*", "times": "1/3", "note": "Its top is the highest of several saddles.", "rev-vdW-DF2": [0.8, 1.02, 1.4, 3.2, 4.6], "r²SCAN+rVV10": [0.8, 1.06, 1.0, 2.9, 4.3], "optB88-vdW": [0.7, 0.95, 2.2, 3.9, 5.1], "RPBE": [0.57, 1.22, -0.7, 1.5, 3.1], "bonds_at_the_saddle": "Sc–C 2.44 Å", "log10_prefactor": 12.3}, {"step": "Sc(Cp)* → Sc(cyclo[CCHCHCHCH])* + H*", "times": "2/3", "values": "as above"}, {"step": "cyclo[CCHCHCHCH]* → cyclo[CCCHCHCH]* + H*", "times": "4/3", "values": "as above"}, {"step": "ScCl* + Cl* → ScCl2*", "times": "1/3", "rev-vdW-DF2": [-0.86, 0.0, 12.4, 12.4, 12.4], "r²SCAN+rVV10": [-0.91, 0.02, 12.2, 12.2, 12.2], "optB88-vdW": [-0.89, 0.0, 12.5, 12.5, 12.4], "RPBE": [-0.91, 0.0, 12.5, 12.5, 12.5], "bonds_at_the_saddle": "Sc–Cl 3.76 Å", "log10_prefactor": 12.4}, {"step": "ScCl2* + Cl* → ScCl3*", "times": "1/3", "rev-vdW-DF2": [-0.65, 0.05, 11.9, 12.0, 12.1], "r²SCAN+rVV10": [-0.67, 0.07, 11.7, 11.9, 12.0], "optB88-vdW": [-0.69, 0.03, 12.1, 12.2, 12.2], "RPBE": [-0.68, 0.02, 12.2, 12.2, 12.3], "bonds_at_the_saddle": "Sc–Cl 3.60 Å", "log10_prefactor": 12.4}, {"step": "ScCl3* → ScCl3(g)", "times": "1/3", "rev-vdW-DF2": [2.97, 2.97, -13.3, -8.0, -4.3], "r²SCAN+rVV10": [3.12, 3.12, -14.9, -9.3, -5.4], "optB88-vdW": [3.06, 3.06, -14.2, -8.7, -4.9], "RPBE": [1.82, 1.82, -1.0, 2.2, 4.4], "log10_prefactor": 18.2}, {"step": "2 H* → H2*", "times": "5/3", "values": "as above"}, {"step": "H2* → H2(g)", "times": "5/3", "values": "as above"}]}, "by_thermodynamics": {"about": "Each reactant's most favourable overall reaction by itself or with the film, whatever its rate, among the calculated solids and this network's gases, by rev-vdW-DF2's free energy at 300 °C.", "ScCp2Cl": {"reaction": "22/5 Al3Sc(s) + ScCp2Cl(g) → 33/10 Al4C3(s) + 0.03333 Sc2C3(s) + 1/3 ScCl3(s) + 5 ScH2(s)", "electronic energy, and free energy at 200, 300 and 400 °C with each gas at 1 bar, in eV": {"rev-vdW-DF2": [-6.6, -5.93, -5.55, -5.18], "r²SCAN+rVV10": [-7.92, -7.25, -6.87, -6.5], "optB88-vdW": [-8.66, -7.99, -7.61, -7.24], "RPBE": [-1.02, -0.35, 0.03, 0.4]}, "agreement": "The functionals disagree on the sign at 300 °C, where they differ by up to 7.64 eV, or 152% of its mean size."}, "Al(N(CH3)2)3": {"reaction": "5 Al3Sc(s) + [Al(N(CH3)2)3]2(g) → 4 Al4C3(s) + AlN(s) + 5 ScN(s) + 18 H2(g)", "electronic energy, and free energy at 200, 300 and 400 °C with each gas at 1 bar, in eV": {"rev-vdW-DF2": [-10.71, -23.68, -25.5, -27.38], "r²SCAN+rVV10": [-11.86, -24.83, -26.65, -28.53], "optB88-vdW": [-13.3, -26.26, -28.09, -29.96], "RPBE": [-4.86, -17.83, -19.65, -21.53]}, "agreement": "The functionals agree on the sign at 300 °C, where they differ by up to 8.44 eV, or 34% of its mean size."}, "H2": "none"}, "decomposition_in_the_gas": {"method": "Single points in Gaussian bases in our DFT code, on PBE0-D3(BJ) structures, for the single steps that a search with the learned potential OrbMol-v2 found likeliest. Saddles have transition-state theory's rates, and bonds that break without one a ceiling, from rejoining at every collision. The rates are for 10 Pa of the vapour in 100 Pa of N2, and are forward ones alone, so less is lost where the products rejoin. Surfaces, chains and routes of several steps aren't counted, and can be far faster. Against 5 measured rates of silanes' and aluminium alkyls' eliminations at high pressure, the rates were off by a mean factor of 18.1 in ωB97M-V, 19.8 in PBE0-D3(BJ) and 86.0 in r²SCAN-D4. As free-energy barriers, in ωB97M-V, 8 differences between them of over 0.2 eV (0.68 on average) were 29% off, and 100% had the right sign. So ωB97M-V missed our pass mark (tenfold, with differences under 50% off and 85% right in sign). No transition metal's rate was checked, nor the slowing at low pressure. These rates aren't in the simulation.", "ScCp2Cl": {"fastest_at_400_°C": "ScCp2Cl → ScCpCl + Cp", "log10 of a ceiling on the calculated channels' forward rate per second at 200, 300 and 400 °C": {"ωB97M-V": [-24.9, -15.9, -10.5], "PBE0-D3(BJ)": [-24.1, -15.6, -10.2], "r²SCAN-D4": [-23.8, -15.5, -10.1], "ωB97M(2)": [-27.9, -18.3, -12.4], "CCSD(T)": [-27.6, -18.1, -12.3]}, "notes_on_the_results": {"doubts": ["The splitting of Sc2Cp4Cl2 isn't counted as decomposition. In ωB97M-V, under 0.1% of the formula units in 10 Pa are single ScCp2Cl at 100 °C, and 99.9% at 400 °C. The total lacks their reactions with each other, and the oligomers' own channels."]}}, "Al(N(CH3)2)3": {"fastest_at_400_°C": "Al(N(CH3)2)3 → AlH(N(CH3)2)2 + CH3NCH2", "doubts": ["These are the rates of the route through single Al(N(CH3)2)3 alone, and neither the vapour's rate nor a ceiling on it: at 300 °C it's mostly oligomers, which may decompose far faster by themselves.", "Some of these results are doubtful; see the notes after them."], "log10 of the calculated channels' forward rate per second at 200, 300 and 400 °C": {"ωB97M-V": [-10.5, -5.0, -1.2], "PBE0-D3(BJ)": [-9.6, -4.3, -0.5], "r²SCAN-D4": [-8.3, -3.2, 0.4], "ωB97M(2)": [-10.5, -5.0, -1.2], "CCSD(T)": [-10.8, -5.3, -1.4]}, "notes_on_the_results": {"doubts": ["The splitting of Al2(N(CH3)2)6 isn't counted as decomposition. In ωB97M-V, under 0.1% of the formula units in 10 Pa are single Al(N(CH3)2)3 at 100 °C, and 16.8% at 400 °C. The total lacks their reactions with each other, and the oligomers' own channels."]}}, "H2": {"fastest_at_400_°C": "H2 → 2 H", "log10 of a ceiling on the calculated channels' forward rate per second at 200, 300 and 400 °C": {"ωB97M-V": [-39.8, -31.6, -25.8], "PBE0-D3(BJ)": [-38.0, -30.1, -24.5], "r²SCAN-D4": [-39.4, -31.3, -25.6], "ωB97M(2)": [-39.8, -31.6, -25.8], "CCSD(T)": [-40.2, -31.9, -26.1]}}}}, "simulated_growth": {"about": "Simulated every 25 °C. Growth is the metal's atoms a nm² in the last cycle, and counts from 0.15. It's unlimited, as in chemical vapour deposition, if it's over 30 or if a dose of the precursor by itself still deposits over a quarter as much after 200 to 1,900 s of it, on the shared steps, which lack any traps or routes that this cycle's add. That deposit may then still be changing, by tenfold or more. What one reactant deposits otherwise is named at about that share, and etching is a net loss of the metal. Such rates assume an endless supply of gas. Self-limited growth needn't be saturated, since the cycle may clear the residues that stop a reactant by itself. A window is where growth is self-limited, the metal's share of the deposit is within 9 at.% of the film's, the precursor doesn't go on depositing with its residues, and no foreign solid is named. One is named only if it's favoured at the end of every dose (in unlimited growth, of the precursor's), among the elements and the incomplete set of compounds, nearly all binary, that were calculated. The face also has to hold over one atom a nm² of each of its foreign elements, even if only in whole ligands, so a solid may be favoured within a window too. Of several, the one that gains most for each of its atoms is named, though another may be more stable. Where the cycles swing, and no solid passes that test in all of them, one that passes it in over half of them is named. All four functionals put every checked deposition from a halide, a carbonyl or RuO4 too far uphill, by about half of its enthalpy's mean size, so a lack of growth, or etching, may be false even where they agree.", "doubt": "The precursor's carbon has no sink in the model's main runs, so any that stays shuts the face, and limits the growth by assumption. A lack of deposition by the precursor alone, or a window's upper end, is therefore no sign that it's stable. In the other limit, if its carbon can also become graphite with no barrier, which may be too easy, the precursor alone first goes on depositing at 350 °C in rev-vdW-DF2. Only bare C atoms and chains become graphite, so any other fragments can jam the face, and delay that by over 100 K. Near or below the simulated amounts of N*, DFT's layers rebuild the face or react, so their saturation is unsure, and a real face may go on reacting.", "rev-vdW-DF2": {"outcomes": {"50 to 100 °C": "no growth of Al3Sc, with solid ScN favoured", "125 to 275 °C": "no growth of Al3Sc, with solid AlN favoured", "300 to 375 °C": "no growth of Al3Sc, with solid ScN favoured", "400 °C": "self-limited growth, with solid ScN favoured", "425 °C": "self-limited growth, with solid C favoured", "450 °C": "no growth of Al3Sc, with solid Sc2C3 favoured", "475 °C": "self-limited growth, off the film's composition, with solid Sc2C3 favoured", "500 to 575 °C": "self-limited growth, off the film's composition, with solid Sc4C3 favoured", "625 to 650 °C": "the cycles deposit an excess of the co-reactant's metal, off the film's composition, with solid AlN favoured; the co-reactant by itself, from the clean face, goes on depositing its own metal"}, "°C": [100, 150, 200, 250, 300, 350, 400], "Sc in a cycle": [0, 0, 0, 0, 0.029, 0.0068, 0.18], "Al in a cycle": [0, 0, 0, 0.011, 0, 0, 0.53], "Sc from the precursor alone, with no sink for its carbon": [0, 0, 0, 0, 0.0086, 0, 0], "Sc from the precursor alone, if its residues can form solids, and its carbon graphite, with no barrier": [0, 0, 0, 0, 0.021, 0.42, 2.7], "still_changing_in_the_last_cycle": "300 to 350 °C", "earlier_cycles_that_did_grow_where_the_last_doesn't,_if_ten_or_more": {"350 °C": 39}, "where_the_layer_swings_from_cycle_to_cycle_so_that_the_last_ones'_mean_is_given": "425 to 450 °C", "C left in broken ligands by its first dose": [7.6, 8.3, 8.2, 8.1, 9.6, 15, 15], "at_375_°C_where_the_cycles_give_no_growth": {"left_on_each_nm2": {"N*": 4.8, "C2*": 3.8, "C*": 1.6, "Sc(cyclo[CCHCHCHCH])*": 0.42}, "most_limiting_step": "CH2CH* + H* → C2H4*, in the dose and purge of H2. Its barrier on the bare face is 0.81 eV. Made ten times faster both ways, it raises the growth a few cycles later from 0.12 to 0.41, the most of 36 tried that pile up no residue. Over the last 20 of 200 more cycles the mean growth is 0.3 with that haste, and 0.12 without."}}, "r²SCAN+rVV10": {"°C": [100, 150, 200, 250, 300, 350, 400], "Sc in a cycle": [0, 0, 0, 0, 0, 0.026, 0.043], "Al in a cycle": [0, 0, 0, 0, 0.01, 0], "Sc from the precursor alone, with no sink for its carbon": [0, 0, 0, 0, 0, 0, 0.013], "Sc from the precursor alone, if its residues can form solids, and its carbon graphite, with no barrier": [0, 0, 0, 0, 0, 0, 0.1], "still_changing_in_the_last_cycle": "350 to 375 and 425 to 475 °C", "earlier_cycles_that_did_grow_where_the_last_doesn't,_if_ten_or_more": {"400 °C": 18}, "where_the_layer_swings_from_cycle_to_cycle_so_that_the_last_ones'_mean_is_given": "525 to 575 °C", "C left in broken ligands by its first dose": [7.0, 8.3, 8.2, 8.0, 7.6, 7.4, 11], "at_400_°C_where_the_cycles_give_no_growth": {"left_on_each_nm2": {"N*": 16, "Sc(cyclo[CCHCHCHCH])*": 3.2, "C*": 0.68, "Sc*": 0.087}, "most_limiting_step": "None was confirmed. Making CH2CH* + H* → C2H4* ten times faster both ways raises the growth a few cycles later from 0.043 to 0.073, the most of 28 tried that pile up no residue, but that gain fades. Over the last 20 of 200 more cycles the mean growth is 0.024 with that haste, and 0.023 without. No other step was followed so long."}}, "optB88-vdW": {"°C": [100, 150, 200, 250, 300, 350, 400], "Sc in a cycle": [0, 0, 0, 0, 0.011, 0.017, 0.021], "Al in a cycle": [0, 0, 0, 0, 0.0053, 0.041, 0], "Sc from the precursor alone, with no sink for its carbon": [0, 0, 0, 0, 0.011, 0, 0], "Sc from the precursor alone, if its residues can form solids, and its carbon graphite, with no barrier": [0, 0, 0, 0, 0.03, 0.33, 2.7], "still_changing_in_the_last_cycle": "300 to 425 °C", "where_the_layer_swings_from_cycle_to_cycle_so_that_the_last_ones'_mean_is_given": "575 °C", "C left in broken ligands by its first dose": [4.9, 8.2, 8.2, 7.9, 8.9, 12, 14], "at_400_°C_where_the_cycles_give_no_growth": {"left_on_each_nm2": {"N*": 16, "C2*": 5.5, "C*": 2.0, "Al*": 0.18}, "most_limiting_step": "None was confirmed. Making C2H2* → C2H2(g) ten times faster both ways raises the growth a few cycles later from 0.021 to 0.074, the most of 31 tried that pile up no residue, but that gain fades. Over the last 20 of 200 more cycles the mean growth is 0.006 with that haste, and 0.014 without. No other step was followed so long."}}, "RPBE": {"outcomes": {"50 to 450 °C": "no growth of Al3Sc", "475 to 650 °C": "no growth of Al3Sc; the co-reactant by itself, from the clean face, goes on depositing its own metal"}, "°C": [100, 150, 200, 250, 300, 350, 400], "Sc in a cycle": [0, 0, 0, 0, 0, 0, 0], "Al in a cycle": [0, 0, 0, 0, 0, 0, 0.0075], "Sc from the precursor alone, with no sink for its carbon": [0, 0, 0, 0, 0, 0, 0], "Sc from the precursor alone, if its residues can form solids, and its carbon graphite, with no barrier": [0, 0, 0, 0, 0, 0, 0.0052], "atoms from Al(N(CH3)2)3 alone, in one dose after a long exposure of the clean face": [0, 0, 0, 0, 0.04, 0.064, 0.097], "still_changing_in_the_last_cycle": "450 to 500 °C", "C left in broken ligands by its first dose": [0, 0, 0, 0, 0, 0.006, 0.011], "at_400_°C_where_the_cycles_give_no_growth": {"left_on_each_nm2": {"Al*": 9.7, "C*": 0.31, "N*": 0.09}, "most_limiting_step": "ScCp2Cl* → ScCpCl* + (Cp)*, in the dose and purge of ScCp2Cl. Its barrier on the bare face is 0.65 eV. Made ten times faster both ways, it raises the growth a few cycles later from 0.0018 to 0.0028, the most of 29 tried that pile up no residue. Over the last 20 of 200 more cycles the mean growth is 0.0029 with that haste, and 0.0018 without."}}, "rev-vdW-DF2, if every adsorbate crowds every other": {"50 to 450 °C": "no growth of Al3Sc, with solid AlN favoured", "475 to 500 °C": "growth, with solid AlN favoured; the co-reactant by itself, from the clean face, goes on depositing its own metal", "525 to 650 °C": "growth, off the film's composition, with solid AlN favoured; the co-reactant by itself, from the clean face, goes on depositing its own metal"}, "rev-vdW-DF2, if a metal atom can join or leave the film with one halogen, as at a kink": {"50 to 100 °C": "no growth of Al3Sc, with solid ScN favoured", "125 to 250 °C": "no growth of Al3Sc, with solid AlN favoured", "275 to 375 °C": "no growth of Al3Sc, with solid ScN favoured", "400 °C": "self-limited growth, with solid ScN favoured", "425 °C": "self-limited growth, with solid C favoured", "450 °C": "no growth of Al3Sc, with solid Sc2C3 favoured", "475 °C": "self-limited growth, off the film's composition, with solid Sc2C3 favoured", "500 to 575 °C": "self-limited growth, off the film's composition, with solid Sc4C3 favoured", "625 to 650 °C": "the cycles deposit an excess of the co-reactant's metal, off the film's composition, with solid AlN favoured; the co-reactant by itself, from the clean face, goes on depositing its own metal"}}, "one_simulated_cycle": {"about": "Cycle 100 of rev-vdW-DF2's simulation at 400 °C, on each nm². Only the largest amounts are given.", "doses": [{"dose": "ScCp2Cl", "gases_given_off_less_taken_up": {"H2(g)": 0.96, "ScCp2Cl(g)": -0.21, "AlCl(g)": 0.095, "ScCl3(g)": 0.04, "AlCp(g)": 0.029, "C2H2(g)": 0.013}, "left_after_its_purge": {"C2*": 6.5, "N*": 4.0, "Al*": 2.5, "C*": 0.66}, "change_in_solids": {"Al3Sc(s)": 0.16}}, {"dose": "Al(N(CH3)2)3", "gases_given_off_less_taken_up": {"CH3NCH2(g)": 13, "AlH(N(CH3)2)2(g)": 11, "[Al(N(CH3)2)3]2(g)": -5.1, "Al(N(CH3)2)3(g)": -1.6, "H2(g)": 1.2, "C2H2(g)": 0.052, "HCN(g)": 0.031}, "left_after_its_purge": {"C2*": 6.6, "N*": 4.0, "Al*": 3.2, "C*": 0.54}, "change_in_solids": {}}, {"dose": "H2", "gases_given_off_less_taken_up": {"H2(g)": -1.4, "C2H4(g)": 0.32, "C2H2(g)": 0.12, "CpH(g)": 0.12, "AlCp(g)": 0.1, "CH4(g)": 0.0065}, "left_after_its_purge": {"C2*": 4.9, "N*": 4.0, "Al*": 3.1, "C*": 1.9}, "change_in_solids": {}}], "atoms_still_piling_up_in_each_cycle": {"N": 0.037}}, "simulated_window_up_to_400_°C": {"rev-vdW-DF2": "none", "r²SCAN+rVV10": "none", "optB88-vdW": "none", "RPBE": "none", "agreement": "No functional has one.", "rev-vdW-DF2, if every adsorbate crowds every other": "none", "rev-vdW-DF2, if a metal atom can join or leave the film with one halogen, as at a kink": "none", "self-limited growth, without the window's other conditions": {"rev-vdW-DF2": "400 °C", "r²SCAN+rVV10": "none", "optB88-vdW": "none", "RPBE": "none"}}}